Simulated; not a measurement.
{"formula": "Ba2Cu3P4", "space_group": "Ibam", "property": "surface energy and work function", "of": {"face": "(0 1 0)", "terminations": ["Ba, with P at 0.16 Å beneath it as cut", "Cu, with Ba at 1.35 Å beneath it as cut"]}, "method": {"name": "r²SCAN on a slab", "program": "dft", "known_error": "In our r²SCAN tests, work functions were 0.2 eV too low on average and up to 0.7 (37 faces of 16 crystals), and five elements' mean surface energies within 21% of measurement; compounds' are untested."}, "notes": ["The surface stress is rough: in our test on one face of a metal, it went from 0.8 to 1.9 N/m with the mesh and the thickness.", "The cut breaks 13.8 Ba–P (3.24 to 3.40 Å), 6.9 Cu–P (2.49 Å) and 3.5 Cu–Cu (2.70 Å) bonds per nm², for the two new faces together.", "The slab's two sides differ, so its energy and stress are their means, and any pair of numbers is in the order of the terminations.", "The slab is bare and stoichiometric. A learned potential (PET-OMat) chose its cut and starting positions, from which r²SCAN relaxed it, with its middle held. A reconstruction may have been missed, and no other thickness was tried."], "values": {"mean_surface_energy_J_per_m2": 0.61, "work_function_eV": [2.39, 3.16], "mean_tensile_surface_stress_averaged_over_directions_N_per_m": 0.5, "outer_atoms_move_out_from_slab_middle_A": [{"Ba": 0.01}, {"Cu": -0.45}]}, "structure": {"cell": {"a": 9.341, "b": 12.358, "c": 6.193}, "sites": [["Ba", "8j", 0.202, 0.3911, 0], ["Cu", "4a", 0, 0, 0.25], ["Cu", "8g", 0, 0.2187, 0.25], ["P", "8j", 0.1324, 0.1215, 0], ["P", "8j", 0.1329, 0.6613, 0]], "relaxed_in": "r²SCAN", "starting_structure": "a calculated one from the Materials Project", "slab": {"atoms": 36, "thickness_A": 12.4, "surface_cell": {"a": 6.19, "b": 9.34, "gamma": 90.0}}}, "ground_state": {"method": "r²SCAN", "program": "dft", "energy_above_hull_meV_per_atom": 0, "magnetic_order": "none"}, "notes_on_the_results": {"notes": ["Another cut of this face gives 0.61 J/m²."]}, "run_times": {"this_property": ["The learned potential PET-OMat, first guess at the structure, which DFT may not use (18 atoms): 7 s on 4 vCPUs (AMD EPYC).", "The learned potential PET-OMat, screening and relaxations of candidate slabs, 3 runs (at most 112 atoms): from 86 s (1 face) to 6.4 min (13 faces) on 16 vCPUs (AMD EPYC), summing to 9.6 min.", "r²SCAN relaxation in a fixed cell, 5 runs (cell with vacuum): from 35 s (36 atoms, 24 k-points, 4 steps) to 3.1 min (90 atoms, 12 k-points, 9 steps) on 16 vCPUs (AMD EPYC), summing to 6.9 min.", "r²SCAN single point, 9 runs: from 26 s (18 atoms, 9×9×9 k-mesh) to 2.9 min (90 atoms, 24 k-points, cell with vacuum) on 16 vCPUs (AMD EPYC), summing to 11 min.", "Together these used 7.4 vCPU-hours.", "These runs were for 5 cuts of its faces together."]}}